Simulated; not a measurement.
{"formula": "K9Fe2S7", "space_group": "P2_13", "property": "Bader charges", "method": {"name": "r²SCAN+rVV10, with Bader's analysis of the density", "program": "our DFT code", "known_error": "In our tests on over 100 crystals, our DFT code's and VASP's mean charges of an element differed by 0.01 e in the median, and by about 0.3 e at most, in perchlorates, where our DFT code's match a calculation with all the electrons."}, "notes": ["Sites are numbered by element in the order of the structure's list, and are given only where an element's atoms differ by 0.05 e or more.", "A Bader charge is not an oxidation state: in a salt it's usually smaller, and in an alloy it also counts how the atoms share the space.", "Our own script averages the atoms' charges, and gives any maximum of the density on a bond between two like atoms of a non-metal or metalloid to those atoms.", "The remaining notes are on the crystal's structure and ground state.", "Without a U, the gap in r²SCAN+rVV10 of a compound with moments on an open d shell can be several times too narrow.", "r²SCAN+rVV10 can choose the wrong magnetic order, or give one to a crystal that really has none."], "values": {"mean_charges_e": {"K": 0.79, "Fe": 1.01, "S": -1.31}, "charges_of_unlike_sites_e": {"Fe1": 1.21, "Fe2": 0.81}, "mean_basin_volumes_Å3": {"K": 22.0, "Fe": 14.6, "S": 38.1}}, "structure": {"cell": {"a": 12.547}, "sites": [["K", "4a", 0.0099, 0.0099, 0.0099], ["K", "4a", 0.1917, 0.1917, 0.1917], ["K", "4a", 0.8331, 0.8331, 0.8331], ["K", "12b", 0.0437, 0.7925, 0.5724], ["K", "12b", 0.0508, 0.7491, 0.0825], ["Fe", "4a", 0.3502, 0.3502, 0.3502], ["Fe", "4a", 0.6785, 0.6785, 0.6785], ["S", "4a", 0.4581, 0.4581, 0.4581], ["S", "12b", 0.0599, 0.6893, 0.3253], ["S", "12b", 0.0827, 0.819, 0.8366]], "relaxed_in": "r²SCAN+rVV10", "starting_structure": "a calculated one from the Materials Project"}, "ground_state": {"method": "r²SCAN+rVV10", "program": "our DFT code", "energy_above_hull_meV_per_atom": 0, "magnetic_order": "antiferromagnetic"}, "run_times": {"this_property": ["Our DFT code, r²SCAN+rVV10 single point with Bader charges (72 atoms, 3×3×3 k-mesh, spin-polarised): 5.8 min on 16 vCPUs (AMD EPYC)."]}}